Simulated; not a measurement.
{"formula": "Li3B5O8(OH)2", "space_group": "P4_12_12", "property": "Bader charges", "method": {"name": "r²SCAN, with Bader's analysis of the density", "program": "our DFT code", "known_error": "In our tests on over 100 crystals, our DFT code's and VASP's mean charges of an element differed by 0.01 e in the median, and by about 0.3 e at most, in perchlorates, where our DFT code's match a calculation with all the electrons."}, "notes": ["Sites are numbered by element in the order of the structure's list, and are given only where an element's atoms differ by 0.05 e or more.", "A Bader charge is not an oxidation state: in a salt it's usually smaller, and in an alloy it also counts how the atoms share the space.", "Our own script averages the atoms' charges, and gives any maximum of the density on a bond between two like atoms of a non-metal or metalloid to those atoms.", "The remaining notes are on the crystal's structure and ground state.", "The gap in r²SCAN is typically 20 to 30% too narrow, by our tests."], "values": {"mean_charges_e": {"Li": 0.91, "H": 0.61, "B": 2.43, "O": -1.61}, "charges_of_unlike_sites_e": {"O1": -1.46, "O2": -1.63, "O3": -1.66, "O4": -1.66, "O5": -1.64}, "mean_basin_volumes_Å3": {"Li": 3.2, "H": 2.0, "B": 1.4, "O": 14.9}}, "structure": {"cell": {"a": 6.823, "c": 14.522}, "sites": [["Li", "4a", 0.195, 0.195, 0], ["Li", "8b", 0.1359, 0.8492, 0.843], ["H", "8b", 0.0085, 0.4057, 0.2353], ["B", "4a", 0.9378, 0.9378, 0], ["B", "8b", 0.0069, 0.7468, 0.1434], ["B", "8b", 0.24, 0.2512, 0.7725], ["O", "8b", 0.0387, 0.2665, 0.2382], ["O", "8b", 0.05, 0.3083, 0.7295], ["O", "8b", 0.0951, 0.8547, 0.5197], ["O", "8b", 0.1266, 0.1759, 0.5822], ["O", "8b", 0.1983, 0.7217, 0.1207]], "relaxed_in": "r²SCAN", "starting_structure": "a measured one from the Crystallography Open Database"}, "ground_state": {"method": "r²SCAN", "program": "our DFT code", "energy_above_hull_meV_per_atom": 0, "magnetic_order": "none"}, "run_times": {"this_property": ["Our DFT code, r²SCAN single point with Bader charges (80 atoms, 64 k-points): 50 s on 16 vCPUs (AMD EPYC)."]}}